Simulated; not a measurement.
{"formula": "Sc2ZnP", "space_group": "Amm2", "property": "plasma frequency and Fermi velocity", "method": {"name": "r²SCAN", "program": "The DFT code and BoltzTraP2 26.3.1", "known_error": "In our tests on 28 metals, its plasma frequencies missed the measured ones by 13% in the median and were mostly too high, most of all in the magnets Fe and FeSn, at 1.7 and 2.6 times the measured."}, "notes": ["BoltzTraP2 interpolated the bands from 475 irreducible k-points. The sums over the Fermi surface are at 300 K, without spin–orbit coupling. The plasma frequency is Drude's, unscreened. All electrons are taken to have one mean free path λ, which isn't calculated. Correlations that make electrons heavier are left out."], "values": {"plasma_frequency_eV": 3.37, "rms_fermi_velocity_1e5_m_per_s": 3.63, "resistivity_times_mean_free_path_1e-16_ohm_m2": 16.1, "lowest_plasma_frequency_eV": 2.52, "highest_plasma_frequency_eV": 4.43, "resistivity_times_mean_free_path_along_best_axis_1e-16_ohm_m2": 9.33, "resistivity_times_mean_free_path_along_worst_axis_1e-16_ohm_m2": 27.4}, "structure": {"cell": {"a": 3.714, "b": 3.861, "c": 9.993}, "sites": [["Sc", "2a", 0, 0, 0], ["Sc", "2b", 0.5, 0, 0.2859], ["Zn", "2a", 0, 0, 0.7226], ["P", "2b", 0.5, 0, 0.5593]], "relaxed_in": "r²SCAN", "starting_structure": "a calculated one from the Alexandria database"}, "ground_state": {"method": "r²SCAN", "program": "dft", "energy_above_hull_meV_per_atom": 97, "magnetic_order": "none"}, "notes_on_the_results": {"notes": ["The plasma frequency is 4.43 eV along a, 2.84 along c and 2.52 along b, with a root mean square of 3.37. On their own k-mesh, these sums have 0.59 states per eV and atom at the Fermi level.", "The resistivity times λ is 9.33 × 10⁻¹⁶ Ω m² along a, 23.5 along c and 27.4 along b, with a harmonic mean of 16.1."]}, "run_times": {"this_property": ["r²SCAN single point with band energies, 3 runs (4 atoms, 560 k-points): from 23 s (bands at 180 k-points) to 31 s (bands at 320 k-points) on 4 vCPUs (Intel Xeon), summing to 81 s.", "BoltzTraP2, band interpolation and Boltzmann transport, 2 runs (4 atoms, 3 bands): 4 s (180 irreducible k-points) and 6 s (475 irreducible k-points) on 4 vCPUs (AMD EPYC).", "Together these used 6.1 vCPU-minutes."]}}